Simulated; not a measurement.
{"material": "amorphous Sb₂₅Ge₇Te₆₈", "nominal_atomic_percent": {"Ge": 7.0, "Sb": 25.0, "Te": 68.0}, "how_its_cells_were_made": "A learned potential (a NEP) cooled 6 melts of about 98 atoms (starting temperature 1200 K) at 0.7 to 2.1 K/ps, under 0.3 GPa, and another, PET-MAD, annealed them. VASP, in r²SCAN+rVV10 without spin, then relaxed each glass's atoms and volume at 0 K. The melts were cooled under a load, which was chosen to bring six trial glasses near their measured densities. So fast a quench leaves more disorder than a real glass has, and the composition may really crystallise or unmix.", "cell": "Number 1 of 4. One cell's values scatter about the glass's.", "atoms_in_the_cell": {"Ge": 7, "Sb": 24, "Te": 66}, "structure": {"method": "A learned potential's quench, last relaxed in r²SCAN+rVV10 by our DFT code.", "cubic_cell_side_angstrom": 14.997, "positions_angstrom": {"Ge": [[4.86, 3.61, 8.99], [10.26, 6.03, 1.86], [1.8, 14.31, 5.18], [10.85, 9.58, 2.42], [14.03, 1.19, 10.59], [10.24, 1.04, 8.54], [6.64, 14.69, 10.6]], "Sb": [[4.86, 6.22, 5.7], [8.18, 9.41, 1.16], [3.08, 14.54, 8.81], [2.47, 5.0, 2.32], [13.67, 2.34, 6.59], [13.59, 14.94, 14.05], [10.96, 7.24, 13.07], [6.62, 11.14, 8.82], [13.31, 8.72, 9.9], [8.85, 7.86, 9.46], [7.48, 11.71, 12.75], [9.23, 13.6, 1.13], [5.38, 2.06, 13.05], [1.2, 13.3, 1.68], [0.05, 10.04, 0.06], [13.93, 2.96, 2.27], [3.34, 9.15, 2.53], [10.2, 1.1, 12.77], [12.22, 4.69, 10.12], [6.13, 4.6, 1.9], [8.62, 6.36, 4.68], [4.02, 6.88, 11.24], [14.77, 12.24, 9.73], [13.6, 7.16, 3.66]], "Te": [[2.01, 5.03, 12.04], [10.42, 0.32, 4.33], [12.1, 14.55, 9.77], [8.94, 3.23, 14.17], [11.28, 4.65, 14.73], [5.58, 10.25, 14.98], [6.66, 2.47, 7.39], [5.02, 7.23, 13.98], [2.34, 1.33, 6.72], [1.21, 3.06, 3.93], [0.94, 8.17, 8.07], [13.32, 10.46, 7.47], [10.68, 9.54, 10.79], [13.39, 14.51, 6.77], [9.84, 10.89, 14.29], [13.26, 2.52, 12.67], [2.1, 9.34, 12.12], [11.45, 0.61, 0.87], [3.25, 3.64, 14.05], [4.17, 14.53, 13.74], [6.4, 7.46, 3.28], [11.46, 8.63, 4.86], [0.74, 10.29, 2.85], [5.02, 9.26, 7.03], [8.71, 2.02, 10.42], [2.08, 11.88, 14.25], [12.1, 4.78, 3.83], [12.33, 11.68, 3.13], [8.61, 10.28, 6.92], [13.61, 6.43, 11.94], [8.67, 12.82, 10.34], [3.44, 1.91, 10.41], [10.86, 11.93, 7.23], [13.18, 12.22, 0.58], [6.12, 4.84, 10.92], [4.66, 12.83, 11.58], [3.21, 5.38, 8.0], [8.65, 3.94, 3.11], [1.89, 12.15, 6.61], [6.72, 9.16, 10.92], [2.29, 7.11, 4.31], [14.43, 6.25, 6.67], [9.52, 5.63, 11.18], [3.49, 14.06, 3.24], [6.23, 12.61, 1.49], [14.86, 3.15, 9.06], [14.96, 5.17, 0.85], [8.98, 14.65, 6.65], [7.9, 14.55, 13.77], [5.83, 14.55, 7.95], [14.39, 14.57, 4.11], [5.41, 1.83, 1.0], [2.27, 10.67, 9.76], [7.21, 11.49, 3.84], [12.5, 8.0, 1.02], [4.79, 3.68, 4.22], [0.77, 0.96, 0.48], [0.81, 14.51, 11.49], [2.48, 7.61, 0.17], [7.45, 5.37, 7.13], [13.56, 11.04, 11.91], [8.07, 0.67, 2.8], [11.04, 3.18, 7.32], [4.49, 11.32, 5.18], [8.32, 6.94, 14.74], [11.98, 6.67, 8.0]]}}, "density": {"method": "The volume that VASP's r²SCAN+rVV10 gave after the learned potential's quench.", "known_error": "It was about 4% under the measured density in 32 chalcogenide glasses and films.", "g_per_cm3": 5.84}, "thermal_conductivity": {"method": "Calculated by the harmonic theory of Allen and Feldman, in r²SCAN+rVV10 without spin, by our plane-wave PAW DFT code. That relaxed the cell's atoms again at its volume, to 0.003 eV/Å, and found its force constants by perturbation theory, at 300 eV and Γ. They were interpolated to 4×4×4 wavevectors. The long-ranged forces of the Born charges are left out in this cell, where the filled and empty levels at that k-point, which may be a defect's, lie within 0.5 eV, and the levels there are smeared by 0.05 eV. A mode's diffusivity sums its couplings to the others by the heat flux, and we gave that sum's delta function a Gaussian's standard deviation of 0.27 meV, which is four spacings of the lower half of the modes. The modes have Bose–Einstein statistics, and the structure is frozen at every temperature. Anharmonicity, the long free paths of sound waves, any electrons' heat and a film's interfaces are left out.", "known_error": "It usually reads low, and it failed its check on changes. For about 35 chalcogenide glasses and films at room temperature, it gave a median of about 0.75 of the measured value, and 0.6 to 1.15 for eight in ten. Most bulk selenides read about 0.7, as did Ge₂Sb₂Te₅, the best-measured film, while one laboratory's films and two Te-rich glasses mostly read high. It followed the changes among bulk Ge–Ga–Se glasses, but among like tellurides it did worse than assuming none. Other temperatures are unchecked, and many such glasses soften or crystallise below 600 K.", "at_300_k_w_per_m_k": 0.157, "along_x_y_and_z_at_300_k_w_per_m_k": [0.141, 0.171, 0.16], "by_temperature_w_per_m_k": {"100 K": 0.149, "150 K": 0.154, "200 K": 0.156, "250 K": 0.157, "300 K": 0.157, "400 K": 0.158, "500 K": 0.158, "600 K": 0.158}}, "notes_on_the_results": {"remarks": ["1 of the 6 melts showed Bragg peaks at first, and ended amorphous only when cooled again, faster.", "2 of the 6 melts ended with crystallites or stacked layers, and are left out."]}, "run_times": ["r²SCAN+rVV10 relaxation, perturbation theory and Allen–Feldman sums in our DFT code (97 atoms): 3,366 s on 16 vCPUs (AMD EPYC)."]}